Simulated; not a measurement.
{"formula": "BaAg2SiF8", "space_group": "P2/m", "property": "effective masses", "method": {"name": "r²SCAN without spin–orbit coupling or phonons, as the bare bands' conductivity masses, averaged over each edge's carriers at 300 K", "program": "The DFT code and BoltzTraP2 26.3.1", "known_error": "We have no test on bands as narrow as its holes', whose masses depend strongly on the functional, and whose real carriers often hop as small polarons, while in our tests the electrons' masses of 12 semiconductors were 8% off HSE06's."}, "notes": ["A carrier's mass is the harmonic mean over directions.", "The distance to the next band is the least at one k-point, among the states within 0.1 eV of the edge.", "The remaining notes are on the crystal's structure and ground state.", "r²SCAN puts Cu's and Ag's filled d levels too high, so such a compound's gap is typically 1 to 2 eV too narrow, and can close."], "structure": {"cell": {"a": 4.497, "b": 7.4, "c": 5.421, "beta": 98.99}, "sites": [["Ag", "2i", 0, 0.2618, 0], ["Ba", "1g", 0.5, 0, 0.5], ["Si", "1h", 0.5, 0.5, 0.5], ["F", "2m", 0.0488, 0, 0.7603], ["F", "2n", 0.1703, 0.5, 0.302], ["F", "4o", 0.375, 0.3348, 0.677]], "relaxed_in": "r²SCAN", "starting_structure": "a calculated one from the Alexandria database"}, "values": {"electron_mass_mₑ": 0.6, "electron_masses_by_direction_mₑ": {"at 9° from the normal to the ab plane": 0.56, "along b": 0.57, "at 9° from a": 0.69}, "electron_density_of_states_mass_mₑ": 0.6, "effective_density_of_conduction_states_at_300_K_per_cm3": 1.2e+19, "conduction_bottom_at": "Γ", "distance_to_the_next_conduction_band_eV": 2.35, "hole_mass_mₑ": 11, "hole_masses_by_direction_mₑ": {"along b": 4.5, "at 18° from c": 31, "at 18° from the normal to the bc plane": 47}, "hole_density_of_states_mass_mₑ": 11, "effective_density_of_valence_states_at_300_K_per_cm3": 9.7e+20, "valence_top_at": "Γ", "distance_to_the_next_valence_band_eV": 0.34}, "ground_state": {"method": "r²SCAN", "program": "dft", "energy_above_hull_meV_per_atom": 95, "magnetic_order": "none"}, "run_times": {"this_property": ["r²SCAN single point with band energies, 5 runs (12 atoms, 60 k-points): from 9 s (bands at 154 k-points) to 17 s (bands at 320 k-points) on 16 vCPUs (AMD EPYC), summing to 58 s.", "BoltzTraP2, band interpolation and Boltzmann transport (12 atoms, 3 bands, 500 irreducible k-points): 9 s on 4 vCPUs (AMD EPYC).", "Together these used 16 vCPU-minutes."]}}